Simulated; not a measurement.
{"formula": "Mg2Sn", "space_group": "Fm-3m", "property": "point defect", "of": {"defect": "Zn on Mg's site"}, "method": {"name": "HSE06 supercell at one k-point, with the atoms held where r²SCAN left them after a search in PBEsol, and corrected for its size", "program": "VASP 6.6.1, with our DFT code for the band gap and the permittivities, and pydefect 0.10.1 for the correction"}, "notes": ["VASP then ran HSE06 on one of the defect's structures and on the perfect cell, with the atoms held. Those are the states that were stable in r²SCAN or might become so, and the hybrid hasn't tested any other charge. The valence-band top is the perfect cell's highest level, moved by r²SCAN's step from its k-point to the true top, and the gap of 0.2 eV is HSE06's by our DFT code.", "An electron that might trap itself beside it wasn't sought. Only the nearest neighbours are listed, so longer bonds may be left out.", "The values leave out spin–orbit coupling.", "The remaining notes are on the crystal's structure and ground state.", "With spin–orbit coupling a gap in r²SCAN is usually too narrow, so it needn't be nearer the real one than the gap without."], "caution": "The crystal's structure or ground state is in some doubt; see the notes after the results.", "values": {"host_band_gap_eV": 0.2, "stable_charges": [0], "transition_levels": []}, "structure": {"cell": {"a": 6.76}, "sites": [["Mg", "8c", 0.25, 0.25, 0.25], ["Sn", "4a", 0, 0, 0]], "relaxed_in": "r²SCAN", "starting_structure": "a measured one from the Crystallography Open Database"}, "ground_state": {"method": "r²SCAN", "program": "our DFT code", "energy_above_hull_meV_per_atom": 0, "magnetic_order": "none"}, "notes_on_the_results": {"notes": ["Charges from +2 to −2 were calculated, in a supercell of 48 atoms whose images lie 11.7 Å apart. There, at one mean-value k-point, away from Γ, VASP relaxed 15 defect structures with PBEsol, and then, with r²SCAN, the best at each charge that the defect held. A relaxation stops, often at its first step in the second functional, once it is predicted to gain under 4 meV more in the first or 8 meV in the second, and that gain is counted. One that runs out of steps may have up to 50 meV left. The size correction (after Kumagai and Oba) uses a static permittivity of 22.", "The defect is neutral at every Fermi level, with no level found in the gap. No positive state was found to be stable in the gap. No negative state was found to be stable in the gap.", "Counting from the valence-band top, the study from r²SCAN's energies, in the same gap, has no level in the gap.", "At a charge of 0, it has 4 Sn at 2.85 Å and 6 Mg at 3.36 Å, where Mg had 4 Sn at 2.93 Å and 6 Mg at 3.38 Å.", "The remaining notes are on the crystal's structure and ground state.", "In r²SCAN, a gap as narrow as this crystal's is often half the real one, or less."], "on_the_method": {"known_error": "This sort of defect wasn't checked systematically, but donors' levels deeper than 0.1 eV were 0.3 eV from measured ones on average, and anion vacancies' 0.5 eV."}}, "run_times": {"this_property": ["Our DFT code, r²SCAN single point (3 atoms, 5×5×5 k-mesh): 3 s on 4 vCPUs (Intel Xeon 6975P-C).", "Our DFT code, HSE06 single point with band energies (3 atoms, 6×6×6 k-mesh, bands at 2 k-points): 15 s on 16 vCPUs (Intel Xeon).", "Our DFT code, r²SCAN single point with band energies (3 atoms, 6×6×6 k-mesh, bands at 4 k-points): 3 s on 4 vCPUs (AMD EPYC).", "Our DFT code, r²SCAN DFPT Γ-point phonons, permittivity and Born charges with their ground state (3 atoms, 6×6×6 k-mesh, 9×9×9 k-mesh for the density and further k-points of its own for the field's response): 38 s on 4 vCPUs (AMD EPYC).", "pydefect, finite-size charge corrections, 12 runs: 2 to 3 s each on 4 vCPUs (AMD EPYC), summing to 29 s.", "Its runs, timed or not, include those on the perfect crystal, and the semilocal search for the defect's structures."]}}